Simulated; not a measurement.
{"formula": "Cu3In2Cr4Se12", "space_group": "C2/m", "property": "orbital make-up of the electronic states", "method": {"name": "r²SCAN, with Löwdin's projections of the states", "program": "our DFT code", "known_error": "In our tests on 61 crystals, our DFT code and VASP agreed within 0.05 eV on a centre and 1 point on a share nine times in ten, but another choice of orbitals often changes a share by 10 to 60% of itself, and typically moves a centre by 0.1 eV, or by 0.3 for an early metal's d and 0.7 for a metal's p."}, "notes": ["Our DFT code projects the states on free atoms' orbitals, made orthogonal by Löwdin's method, and our own script averages over energy, so counts and shares are approximate.", "A shell's centre is the mean energy of the middle 80% of its filled states, over all its element's atoms, and its marks are the means around their 10% and 90% points. Its count includes its share of the bonds, so a formally empty shell has one too.", "Energies are from the Fermi level, and states are counted down to −12 eV, or −17 for In 5s, In 5p, Cr 3d and Se 4p. A shell may have gaps between its marks, so its centre is a mean and needn't be a level. Weight in a distant band can pull a mark far out, and the centre too.", "Densities of states are of both spins, and are converged to about 5%, except beside narrow peaks and in dips. Those at the Fermi level are averaged over about 0.1 eV, so beside a steep edge they take in its tail.", "The rest of the states lies in shells that aren't named, such as most elements' outer s, or in no orbital, as between the atoms. Most metals' empty p shells aren't projected on, so their neighbours' counts and shares take in part of that weight.", "These states are calculated without spin–orbit coupling, which would split In 5p and Se 4p.", "The remaining notes are on the crystal's structure and ground state.", "Without a U, r²SCAN can turn an insulating sulfide or selenide with moments into a metal, as r²SCAN did GaV₄S₈ in our tests, though most such metals had no gap in HSE06 either.", "r²SCAN can give a metal moments that are too large, or that the real one lacks, and can choose the wrong order."], "caution": "The crystal's structure or ground state is in some doubt; see the notes after the results.", "values": {"filled_shells": {"Cu 3d": {"electrons_per_atom": 9.6, "centre_eV": -2.16, "lower_mark_eV": -3.5, "upper_mark_eV": -0.9}, "In 5s": {"electrons_per_atom": 1.0, "centre_eV": -6.12, "lower_mark_eV": -13.0, "upper_mark_eV": -2.2}, "In 5p": {"electrons_per_atom": 1.7, "centre_eV": null, "lower_mark_eV": null, "upper_mark_eV": -1.3}, "Cr 3d": {"electrons_per_atom": 4.7, "centre_eV": -2.05, "lower_mark_eV": -4.5, "upper_mark_eV": -0.8}, "Se 4p": {"electrons_per_atom": 4.6, "centre_eV": -2.82, "lower_mark_eV": -5.0, "upper_mark_eV": -0.7}}, "states_at_the_fermi_level_per_eV_per_atom": 0.52, "mean_states_per_eV_per_atom_in_ranges_from_the_fermi_level": {"−1.5 to 0 eV": 0.92, "−0.3 to 0 eV": 0.6, "0 to 0.3 eV": 0.4, "0 to 1.5 eV": 0.13}, "shares_at_the_fermi_level_percent": {"Se 4p": 69, "Cu 3d": 17, "Cr 3d": 9, "In 5p": 1, "the rest": 3}, "states_at_the_fermi_level_per_eV_per_atom_of_its_element": {"Cu 3d": 0.63, "In 5s": 0.006, "In 5p": 0.055, "Cr 3d": 0.25, "Se 4p": 0.63}}, "structure": {"cell": {"a": 12.949, "b": 7.415, "c": 18.691, "beta": 89.99}, "sites": [["Cu", "4i", 0.1658, 0, 0.2094], ["Cu", "4i", 0.1671, 0, 0.46], ["Cu", "4i", 0.4991, 0, 0.8698], ["In", "2a", 0, 0, 0], ["In", "2d", 0, 0.5, 0.5], ["In", "4i", 0.1709, 0, 0.8318], ["Cr", "4e", 0.25, 0.25, 0], ["Cr", "4i", 0.3332, 0, 0.6646], ["Cr", "8j", 0.0832, 0.2494, 0.6654], ["Se", "4i", 0.0055, 0, 0.7412], ["Se", "4i", 0.1669, 0, 0.5904], ["Se", "4i", 0.1759, 0, 0.0793], ["Se", "4i", 0.3308, 0, 0.9248], ["Se", "4i", 0.3374, 0, 0.4091], ["Se", "4i", 0.4986, 0, 0.7397], ["Se", "8j", 0.0808, 0.2548, 0.4089], ["Se", "8j", 0.0934, 0.2553, 0.9195], ["Se", "8j", 0.2484, 0.2441, 0.7389]], "relaxed_in": "r²SCAN", "starting_structure": "a calculated one from the Materials Project"}, "ground_state": {"method": "r²SCAN", "program": "our DFT code", "energy_above_hull_meV_per_atom": 50, "magnetic_order": "ferromagnetic", "kind_of_order_is_decided_in_this_method": false}, "notes_on_the_results": {"notes": ["Part of In 5p lies far down, among the s bands, which pull its lower mark down to −13.3 eV, and can pull its centre too, which comes out at −6.42 eV, so neither is given as a value.", "Within 1.5 eV of the Fermi level the density of states, per eV and atom and averaged over about 0.1 eV, is highest (1.61) at −1.40 eV. Unaveraged, it is under 0.002, as in a gap or a very light band, from about +0.58 to +1.13 eV.", "The remaining notes are on the crystal's structure and ground state.", "The magnetic order is undecided, since the lowest states are too close to rank with confidence.", "The ground state's Fermi level lies about 0.6 eV below a gap of about 0.5 eV, with 6 holes between them for every 42 atoms."]}, "run_times": {"this_property": ["Our DFT code, r²SCAN single point with density of states (42 atoms, 108 k-points, 400-point k-mesh for the density of states, spin-polarised): 13 min on 16 vCPUs (AMD EPYC)."]}}